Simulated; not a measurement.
{"formula": "TlAgTeBr6", "space_group": "P312", "property": "Bader charges", "method": {"name": "r²SCAN+rVV10, with Bader's analysis of the density", "program": "our DFT code", "known_error": "In our tests on over 100 crystals, our DFT code's and VASP's mean charges of an element differed by 0.01 e in the median, and by about 0.3 e at most, in perchlorates, where our DFT code's match a calculation with all the electrons."}, "notes": ["A Bader charge is not an oxidation state: in a salt it's usually smaller, and in an alloy it also counts how the atoms share the space.", "Our own script averages the atoms' charges, and gives any maximum of the density on a bond between two like atoms of a non-metal or metalloid to those atoms.", "The values leave out spin–orbit coupling.", "The remaining notes are on the crystal's structure and ground state.", "r²SCAN+rVV10 puts Cu's and Ag's filled d levels too high, so such a compound's gap is typically 1 to 2 eV too narrow, and can close.", "With spin–orbit coupling a gap in r²SCAN+rVV10 is usually too narrow, so it needn't be nearer the real one than the gap without."], "values": {"mean_charges_e": {"Tl": 0.72, "Ag": 0.54, "Te": 1.43, "Br": -0.45}, "mean_basin_volumes_Å3": {"Tl": 32.4, "Ag": 20.1, "Te": 20.0, "Br": 38.3}}, "structure": {"cell": {"a": 7.208, "c": 6.873}, "sites": [["Tl", "1a", 0, 0, 0], ["Ag", "1d", "1/3", "2/3", 0.5], ["Te", "1f", "2/3", "1/3", 0.5], ["Br", "6l", 0.3733, 0.0128, 0.7309]], "relaxed_in": "r²SCAN+rVV10", "starting_structure": "a calculated one from the Alexandria database"}, "ground_state": {"method": "r²SCAN+rVV10", "program": "our DFT code", "energy_above_hull_meV_per_atom": 51, "magnetic_order": "none"}, "notes_on_the_results": {"notes": ["The basins leave out 2% of the cell, where the density is under 0.001 electrons per bohr³."]}, "run_times": {"this_property": ["Our DFT code, r²SCAN+rVV10 single point with Bader charges (9 atoms, 150 k-points): 27 s on 4 vCPUs (Intel Xeon)."]}}